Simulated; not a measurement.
{"formula": "Ca6Pd5Zn", "space_group": "Immm", "property": "electric field gradients and quadrupole couplings", "method": {"name": "r²SCAN", "program": "dft", "known_error": "In our tests on 74 crystals, 83 quadrupole couplings of various elements lay typically 10% from the measured ones, and within 25% four times in five, though small ones can be far off."}, "notes": ["The gradients are for atoms at rest. Vzz is the tensor's principal value of largest size. A coupling is the size of eQVzz/h, for the isotope's tabulated quadrupole moment Q (Stone, IAEA, INDC(NDS)-0833, 2021). A site's number counts its element's sites in the structure's order."], "caution": "Some of these results are doubtful; see the notes after them.", "values": {"sites": {"Ca1": {"Vzz_1e21_V_per_m2": -0.46, "asymmetry": 0.83, "isotope": "43Ca", "quadrupole_coupling_size_MHz": 0.454, "highest_NQR_line_MHz": 0.09}, "Ca2": {"Vzz_1e21_V_per_m2": 0.64, "asymmetry": 0.52, "isotope": "43Ca", "quadrupole_coupling_size_MHz": 0.635, "highest_NQR_line_MHz": 0.132}, "Pd1": {"Vzz_1e21_V_per_m2": null}, "Pd2": {"Vzz_1e21_V_per_m2": null}, "Pd3": {"Vzz_1e21_V_per_m2": null}, "Zn": {"Vzz_1e21_V_per_m2": -1.28, "asymmetry": 0.43, "Vzz_axis": "along b", "isotope": "67Zn", "quadrupole_coupling_size_MHz": 3.77, "highest_NQR_line_MHz": 1.1}}}, "structure": {"cell": {"a": 4.974, "b": 7.108, "c": 14.921}, "sites": [["Ca", "4g", 0, 0.2407, 0], ["Ca", "8l", 0, 0.2546, 0.3301], ["Pd", "2b", 0, 0.5, 0.5], ["Pd", "4i", 0, 0, 0.1675], ["Pd", "4j", 0.5, 0, 0.3386], ["Zn", "2c", 0.5, 0.5, 0]], "relaxed_in": "r²SCAN", "starting_structure": "a calculated one from the Alexandria database"}, "ground_state": {"method": "r²SCAN", "program": "dft", "energy_above_hull_meV_per_atom": 73, "magnetic_order": "none"}, "notes_on_the_results": {"notes": ["In 10²¹ V/m², Vzz comes out as +1.07 (asymmetry 0.41) at Pd1, −0.14 (asymmetry 0.04) at Pd2 and +0.37 (asymmetry 0.36) at Pd3. That isn't given as a value, since it changes much with the k-points.", "At Zn, a coarser mesh of k-points changes the gradient by 15%.", "At Ca1 and Ca2, a coarser mesh of k-points may change the gradient by up to a quarter, or by 0.04 × 10²¹ V/m² where it is small.", "Where the asymmetry is near 1, Vzz's sign and axis say little."]}, "run_times": {"this_property": ["r²SCAN single point with electric field gradients (12 atoms, 960 k-points): 19 s on 16 vCPUs (AMD EPYC).", "r²SCAN single point with electric field gradients (12 atoms, 320 k-points): 19 s on 4 vCPUs (AMD EPYC).", "Together these used 6.3 vCPU-minutes."]}}